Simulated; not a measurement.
{"formula": "Sc3Au4Ge2Si2", "space_group": "Immm", "property": "orbital make-up of the electronic states", "method": {"name": "r²SCAN, with Löwdin's projections of the states", "program": "our DFT code", "known_error": "In our tests on 61 crystals, our DFT code and VASP agreed within 0.05 eV on a centre and 1 point on a share nine times in ten, but another choice of orbitals often changes a share by 10 to 60% of itself, and typically moves a centre by 0.1 eV, or by 0.3 for an early metal's d and 0.7 for a metal's p."}, "notes": ["Our DFT code projects the states on free atoms' orbitals, made orthogonal by Löwdin's method, and our own script averages over energy, so counts and shares are approximate.", "A shell's centre is the mean energy of the middle 80% of its filled states, over all its element's atoms, and its marks are the means around their 10% and 90% points. Its count includes its share of the bonds, so a formally empty shell has one too.", "Energies are from the Fermi level, and states are counted down to −12 eV, or −17 for Sc 3d, Ge 4s, Ge 4p and Si 3p. A shell may have gaps between its marks, so its centre is a mean and needn't be a level. Weight in a distant band can pull a mark far out, and the centre too.", "Densities of states are of both spins, and are converged to about 5%, except beside narrow peaks and in dips. Those at the Fermi level are averaged over about 0.1 eV, so beside a steep edge they take in its tail.", "The rest of the states lies in shells that aren't named, such as most elements' outer s, or in no orbital, as between the atoms. Most metals' empty p shells aren't projected on, so their neighbours' counts and shares take in part of that weight.", "The d shell of Sc is wide enough to take in part of the neighbours' states, so its weight in the filled states and at the Fermi level can be too high.", "These states are calculated without spin–orbit coupling, which would split Au 5d."], "structure": {"cell": {"a": 4.12, "b": 6.846, "c": 13.964}, "sites": [["Sc", "2a", 0, 0, 0], ["Sc", "4j", 0.5, 0, 0.3772], ["Au", "8l", 0, 0.2956, 0.3282], ["Ge", "4h", 0, 0.1855, 0.5], ["Si", "4i", 0, 0, 0.2164]], "relaxed_in": "r²SCAN", "starting_structure": "a calculated one from the Open Quantum Materials Database"}, "values": {"filled_shells": {"Sc 3d": {"electrons_per_atom": 1.9, "centre_eV": -2.37, "lower_mark_eV": -7.2, "upper_mark_eV": -0.4}, "Au 5d": {"electrons_per_atom": 9.6, "centre_eV": -5.98, "lower_mark_eV": -7.5, "upper_mark_eV": -3.9}, "Ge 4s": {"electrons_per_atom": 1.4, "centre_eV": -9.53, "lower_mark_eV": -11.4, "upper_mark_eV": -4.2}, "Ge 4p": {"electrons_per_atom": 3.3, "centre_eV": -3.64, "lower_mark_eV": -7.2, "upper_mark_eV": -1.2}, "Si 3p": {"electrons_per_atom": 3.4, "centre_eV": -4.3, "lower_mark_eV": -7.9, "upper_mark_eV": -1.0}}, "states_at_the_fermi_level_per_eV_per_atom": 0.21, "mean_states_per_eV_per_atom_in_ranges_from_the_fermi_level": {"−1.5 to 0 eV": 0.36, "−0.3 to 0 eV": 0.22, "0 to 0.3 eV": 0.24, "0 to 1.5 eV": 0.52}, "shares_at_the_fermi_level_percent": {"Sc 3d": 56, "Si 3p": 15, "Au 5d": 11, "Ge 4p": 6, "Ge 4s": 1, "the rest": 11}, "states_at_the_fermi_level_per_eV_per_atom_of_its_element": {"Sc 3d": 0.44, "Au 5d": 0.063, "Ge 4s": 0.008, "Ge 4p": 0.071, "Si 3p": 0.18}}, "ground_state": {"method": "r²SCAN", "program": "our DFT code", "energy_above_hull_meV_per_atom": 80, "magnetic_order": "none"}, "notes_on_the_results": {"notes": ["Within 1.5 eV of the Fermi level the density of states, per eV and atom and averaged over about 0.1 eV, is highest (0.81) at the upper end of that range. Within 1.5 eV of the Fermi level it is lowest (0.20) at −0.10 eV."]}, "run_times": {"this_property": ["Our DFT code, r²SCAN single point with density of states (11 atoms, 9×9×9 k-mesh, 17×17×17 k-mesh for the density of states): 58 s on 16 vCPUs (AMD EPYC)."]}}